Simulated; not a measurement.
{"formula": "SnS2", "space_group": "P-3m1", "property": "the band gap as a Kohn–Sham gap plus an explicit derivative discontinuity", "method": {"name": "the GLLB-SC potential, starting from the crystal as relaxed in r²SCAN+rVV10", "program": "GPAW 26.7.0", "run_in": "GLLB-SC", "in_general": "Kuisma and colleagues' potential (2010) models exact exchange, and jumps when an electron is added. It runs self-consistently on the ground state's structure, in any antiferromagnetic order, without spin–orbit coupling. Against measured gaps (Tran and Blaha's list, 2017), at measured cells, ours err by 0.35 eV without bias for 29 common s–p semiconductors. They average 0.8 eV too high for 19 wide-gap insulators, and 0.9 too low for four copper(I) compounds. GPAW gives the levels and the discontinuity, and our own scripts find the band edges. Any check in JDFTx uses pseudopotentials from an atomic solver of our own, since it can't read GPAW's files."}, "values": {"band_gap_in_GLLB-SC_in_eV": 2.67, "excess_of_the_least_direct_gap_over_the_band_gap_in_GLLB-SC_in_eV": 0.38}, "structure": {"cell": {"a": 3.661, "c": 5.965}, "sites": [["Sn", "1a", 0, 0, 0], ["S", "2d", "1/3", "2/3", 0.2455]], "relaxed_in": "r²SCAN+rVV10", "starting_structure": "a measured one from the Crystallography Open Database"}, "notes_on_the_results": {"notes": ["Band gap in GLLB-SC, by GPAW, on the structure that r²SCAN+rVV10 gave: 2.67 eV, indirect, from Γ to a point near k = (0, 0.47, 0.31). The least direct gap is 3.05 eV, at a point near k = (0, 0.45, 0.24). Here k is in the reciprocal axes of the conventional cell.", "The Kohn–Sham levels lie 1.82 eV apart, and the derivative discontinuity raises the empty ones by 0.84 eV.", "Band gap in r²SCAN+rVV10 itself, by our DFT code in the ground state: 1.73 eV, indirect, from a point near k = (0.09, 0.09, 0) to a point near k = (0, 0.47, 0.31)."]}, "run_times": {"this_calculation": ["GPAW, GLLB-SC ground state and band-edge search (3 atoms, 196 k-points): 17 s on 16 vCPUs (Intel Xeon)."]}}